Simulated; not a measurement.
{"formula": "KPN2", "space_group": "I-42d", "property": "band gap", "method": {"name": "HSE06, without phonons or spin–orbit coupling, but for the values that name the coupling", "program": "dft", "known_error": "In our tests on crystals other than halides to which it gave 4 to 6 eV, HSE06 missed 14 measured band gaps by 0.4 eV on average, nearly always too narrow, and 28 edges of absorption by as much, either way."}, "structure": {"cell": {"a": 5.229, "c": 7.239}, "sites": [["K", "4a", 0, 0, 0], ["P", "4b", 0, 0, 0.5], ["N", "8d", 0.43, 0.25, 0.125]], "relaxed_in": "r²SCAN", "starting_structure": "a calculated one, made by putting other elements into a structure from the Materials Project or the Crystallography Open Database and relaxing it with the learned potential PET-OMat"}, "values": {"band_gap_eV": 5.27, "gap_type": "direct", "valence_top_at": "Γ", "conduction_bottom_at": "Γ", "least_direct_gap_eV": 5.27, "band_gap_with_spin_orbit_eV": 5.26}, "ground_state": {"method": "r²SCAN", "program": "dft", "energy_above_hull_meV_per_atom": 0, "band_gap_eV": 4.43, "magnetic_order": "none"}, "notes_on_the_results": {"notes": ["The gap with spin–orbit coupling is HSE06's, less the 0.01 eV that the coupling takes from the gap in r²SCAN on this structure."]}, "run_times": {"this_property": ["HSE06 single point with band energies (8 atoms, 75 k-points, bands at 1 k-point): 9 s on 16 vCPUs (Intel Xeon).", "r²SCAN+SOC single point with band energies (8 atoms, 5×5×5 k-mesh, with a search for the band edges over many further k-points): 6 s on 16 vCPUs (Intel Xeon).", "Together these used 4.0 vCPU-minutes.", "Of these, the runs added for a study of the band edges with spin–orbit coupling (methods run: r²SCAN+SOC) used 96 vCPU-seconds.", "A calculation may also rest on runs that weren't added for it."]}}